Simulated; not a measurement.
{"formula": "Tl2SnIBrCl2", "space_group": "I4mm", "property": "band gap", "method": {"name": "HSE06, without phonons or spin–orbit coupling, but for the values that name the coupling", "program": "dft", "known_error": "In our tests on ten halides of Tl or Pb, HSE06 without spin–orbit coupling missed the measured gap by 0.3 eV on average, either way."}, "notes": ["The change that spin–orbit coupling makes to the gap is from HSE06 made self-consistent with it.", "If this is a halide perovskite, its gap with the coupling is far too narrow: in our tests by 0.5 eV with germanium, and in static cubic cells by 1.1 to 2.1 with tin and 1.5 with lead.", "Coordinates of k are in the reciprocal axes of the conventional cell."], "values": {"band_gap_eV": 1.84, "gap_type": "direct", "valence_top_at": "zone-boundary point k = (0.5, 0.5, 0)", "conduction_bottom_at": "zone-boundary point k = (0.5, 0.5, 0)", "least_direct_gap_eV": 1.84, "band_gap_with_spin_orbit_eV": 1.61, "least_direct_gap_with_spin_orbit_eV": 1.61}, "structure": {"cell": {"a": 5.416, "c": 17.062}, "sites": [["Tl", "2a", 0, 0, 0], ["Tl", "2a", 0, 0, 0.2687], ["Sn", "2a", 0, 0, 0.62], ["I", "2a", 0, 0, 0.806], ["Br", "2a", 0, 0, 0.4509], ["Cl", "4b", 0, 0.5, 0.1214]], "relaxed_in": "r²SCAN+rVV10", "starting_structure": "a calculated one from the Open Quantum Materials Database"}, "ground_state": {"method": "r²SCAN+rVV10", "program": "dft", "energy_above_hull_meV_per_atom": 69, "band_gap_eV": 1.5, "band_gap_with_spin_orbit_eV": 1.22, "magnetic_order": "none"}, "run_times": {"this_property": ["HSE06 single point with band energies, 2 runs (7 atoms): 21 s (3×3×3 k-mesh, bands at 2 k-points) and 24 s (75 k-points, bands at 5 k-points) on 16 vCPUs (Intel Xeon).", "HSE06+SOC single point with band energies (7 atoms, 3×3×3 k-mesh, bands at 2 k-points): 1.9 min on 16 vCPUs (Intel Xeon).", "Together these used 42 vCPU-minutes."]}}